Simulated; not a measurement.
{"formula": "W3Se4S2", "space_group": "P-6m2", "property": "effective masses", "method": {"name": "r²SCAN+rVV10 without spin–orbit coupling or phonons, as the bare bands' conductivity masses, averaged over each edge's carriers at 300 K", "program": "The DFT code and BoltzTraP2 26.3.1", "known_error": "In our tests against HSE06 with spin–orbit coupling, r²SCAN's mean masses were 8% off for the electrons of 12 semiconductors and 13% off for the holes of nine, which were mostly too light."}, "notes": ["A carrier's mass is the harmonic mean over directions.", "The distance to the next band is the least at one k-point, among the states within 0.1 eV of the edge.", "Spin–orbit coupling on its heavy atoms can change the masses markedly.", "Values are capped at 50 mₑ. A heavier mass is only rough, and the interpolation's noise can make it far too light.", "The remaining notes are on the crystal's structure and ground state.", "With spin–orbit coupling a gap in r²SCAN+rVV10 is usually too narrow, so it needn't be nearer the real one than the gap without."], "caution": "Some of these results are doubtful; see the notes after them.", "structure": {"cell": {"a": 3.253, "c": 20.001}, "sites": [["W", "1a", 0, 0, 0], ["W", "2h", "1/3", "2/3", 0.3197], ["Se", "2g", 0, 0, 0.2356], ["Se", "2g", 0, 0, 0.4038], ["S", "2h", "1/3", "2/3", 0.0768]], "relaxed_in": "r²SCAN+rVV10", "starting_structure": "a calculated one from the Alexandria database"}, "values": {"electron_mass_mₑ": 0.43, "electron_masses_by_direction_mₑ": {"in the ab plane": 0.29, "along c": "over 50"}, "electron_density_of_states_mass_mₑ": 1.1, "effective_density_of_conduction_states_at_300_K_per_cm3": 3e+19, "conduction_bottom_at": "K", "distance_to_the_next_conduction_band_eV": 0.97, "hole_mass_mₑ": 0.88, "hole_masses_by_direction_mₑ": {"in the ab plane": 0.71, "along c": 1.6}, "hole_density_of_states_mass_mₑ": 0.84, "effective_density_of_valence_states_at_300_K_per_cm3": 1.9e+19, "valence_top_at": "A", "distance_to_the_next_valence_band_eV": 0.14}, "ground_state": {"method": "r²SCAN+rVV10", "program": "dft", "energy_above_hull_meV_per_atom": 21, "magnetic_order": "none"}, "notes_on_the_results": {"notes": ["Electrons, whose edge lies at K: 0.29 mₑ in the ab plane and over 100000 along c, with a harmonic mean of 0.43. Their density-of-states mass, with all bands and valleys, is 1.13 mₑ. At the edge's own wavevector, the next band lies 1.01 eV higher. Among the states within 0.1 eV of the edge, that vertical distance falls to about 0.97 eV.", "With spin–orbit coupling the conduction bottom is at H, so the electrons' masses may differ from these.", "With spin–orbit coupling the valence top is at H, so the holes' masses may differ from these.", "The remaining notes are on the crystal's structure and ground state.", "At its size, the gap in r²SCAN+rVV10 is typically 20 to 40% too narrow, by our tests, and can be under half the real one."]}, "run_times": {"this_property": ["r²SCAN+rVV10 single point with band energies, 3 runs (9 atoms, 200 k-points): from 13 s (bands at 1 k-point) to 30 s (bands at 53 k-points) on 4 vCPUs (AMD EPYC), summing to 62 s.", "r²SCAN+rVV10 single point with band energies, 4 runs (9 atoms, 200 k-points): from 10 s (bands at 101 k-points) to 21 s (bands at 320 k-points) on 16 vCPUs (AMD EPYC), summing to 59 s.", "BoltzTraP2, band interpolation and Boltzmann transport (9 atoms, 3 bands, 248 irreducible k-points): 14 s on 4 vCPUs (AMD EPYC).", "Together these used 21 vCPU-minutes."]}}